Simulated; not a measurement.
{"formula": "Pr3Ni", "space_group": "Pnma", "property": "magnetic moments under pressure", "method": {"name": "r²SCAN, from cells of slightly less and more volume with the shape and atoms relaxed, at 0 K", "program": "our DFT code", "known_error": "In our tests of r²SCAN on three strongly magnetic metals, the net moment's fall with pressure was within 12% of the measured one in two of them, but three times too small in YFe₂, and in 29 crystals whose d ln m/d ln V was 1 or more, another meta-GGA found no magnetic order in half, and typically differed by a factor of two in the rest; none of those tests used our PAW files with 4f in the core."}, "notes": ["The remaining notes are on the crystal's structure and ground state.", "Pr is calculated as trivalent, with its 4f electrons held in the core, so their moment and levels are left out. Its PAW file is pslibrary's, regenerated with an added f projector that was set by agreement with VASP."], "caution": "The crystal's structure or ground state is in some doubt; see the notes after the results.", "structure": {"cell": {"a": 7.067, "b": 10.141, "c": 6.609}, "sites": [["Pr", "4c", 0.0351, 0.25, 0.1454], ["Pr", "8d", 0.1714, 0.0683, 0.6778], ["Ni", "4c", 0.3856, 0.25, 0.935]], "relaxed_in": "r²SCAN", "starting_structure": "a calculated one from the Materials Project"}, "values": {"log_moment_slope_with_log_volume": null, "hydrostatic_bulk_modulus_GPa": 36.2}, "ground_state": {"method": "r²SCAN", "program": "our DFT code", "energy_above_hull_meV_per_atom": 0, "magnetic_order_without_4f_moments": "ferromagnetic", "kind_of_order_is_decided_in_this_method": false}, "notes_on_the_results": {"notes": ["With 2% less and more volume (steps of 0.02 in ln V), and the shape and atoms relaxed, in the same magnetic order, the pressure changes by +0.76 and −0.68 GPa, which is a bulk modulus of 36.2 GPa. Each 1% of volume changes a by 0.31%, b by 0.45% and c by 0.24%.", "The moments are lost when squeezed, so no slope is given. From the squeezed cell to the stretched one, the integral of the spin density's size is 0.000, 0.088 and 0.140 μB per atom.", "The remaining notes are on the crystal's structure and ground state.", "The magnetic order is undecided, since a rougher run with opposed spins, which are slight within the atomic spheres, ended near or below parallel spins and wasn't followed up. DFT often gives a metal weak moments, outside its 4f shells, that the real one lacks, so this one's may not be real. In the real crystal, ordered 4f spins can induce such weak moments, and set their order."]}, "run_times": {"this_property": ["Our DFT code, r²SCAN relaxation in a fixed cell, 8 runs (16 atoms, 200 k-points, spin-polarised): from 1.9 min (1 step) to 7.2 min (3 steps) on 16 vCPUs (Intel Xeon), summing to 33 min."]}}